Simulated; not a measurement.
{"formula": "MgSnN2", "space_group": "Pna2_1", "property": "point defect", "of": {"defect": "O on N's site", "site": ["N", "4a", 0.0788, 0.6221, 0.382]}, "method": {"name": "HSE06 supercell at one k-point, with the atoms held where r²SCAN left them after a search in PBEsol, and corrected for its size", "program": "VASP 6.6.1, with our DFT code for the band gap and the permittivities, and pydefect 0.10.1 for the correction", "known_error": "Twenty donors' levels were 0.13 eV from measured ones on average, but the eight deeper than 0.1 eV were 0.3 off and the worst 1.2."}, "notes": ["Only the nearest neighbours are listed, so longer bonds may be left out.", "A shallow level's depth isn't the hybrid's own, since the model takes its mass and permittivity from the study in r²SCAN.", "The remaining notes are on the crystal's structure and ground state.", "The gap in r²SCAN is typically 20 to 30% too narrow, by our tests."], "caution": "Some of these results are doubtful; see the notes after them.", "structure": {"cell": {"a": 5.913, "b": 6.878, "c": 5.477}, "sites": [["Mg", "4a", 0.0831, 0.1246, 0], ["Sn", "4a", 0.0834, 0.6257, 0.0029], ["N", "4a", 0.0788, 0.6221, 0.382], ["N", "4a", 0.0852, 0.1276, 0.3843]], "relaxed_in": "r²SCAN", "starting_structure": "a calculated one from the Materials Project"}, "values": {"host_band_gap_eV": 2.27, "stable_charges": [1, 0], "transition_levels": [{"charges": "+1/0", "above_valence_band_eV": 2.24, "below_conduction_band_eV": 0.03, "kind": "shallow donor"}]}, "ground_state": {"method": "r²SCAN", "program": "our DFT code", "energy_above_hull_meV_per_atom": 0, "magnetic_order": "none"}, "notes_on_the_results": {"notes": ["Charges from +1 to −1 were calculated, in a supercell of 64 atoms whose images lie 10.6 Å apart. There, at one mean-value k-point, away from Γ, VASP relaxed ten defect structures with PBEsol, and then, with r²SCAN, the best at each charge that the defect held. A relaxation stops, often at its first step in the second functional, once it is predicted to gain under 4 meV more in the first or 8 meV in the second, and that gain is counted. One that runs out of steps may have up to 50 meV left. The size correction (after Kumagai and Oba) uses a static permittivity of 8.8 to 10.4 by axis. Of two sites it is on the one that is lowest at a charge of +1, by 0.01 eV in PBEsol. Its other charges were started only there, and on another site its levels may differ.", "VASP then ran HSE06 on two of the defect's structures and on the perfect cell, with the atoms held. Those are the states that were stable in r²SCAN or might become so, and the hybrid hasn't tested any other charge. The valence-band top is the perfect cell's highest level, moved by r²SCAN's step from its k-point to the true top, and the gap of 2.3 eV is HSE06's by our DFT code. These values leave out spin–orbit coupling, which hardly changes the ground state's gap.", "As the Fermi level rises through the gap, the defect's charge goes from +1 to 0. (+1/0) is shallow: no deeper state of its electron was found, and a hydrogen-like model with a calculated band mass of 0.19 free-electron masses binds it by roughly 0.029 eV. No negative state was found to be stable in the gap.", "Counting from the valence-band top, the study from r²SCAN's energies, in the same gap, has (+1/0) shallow, about 0.029 eV from the conduction-band bottom by a hydrogen-like model.", "At a charge of +1, it has 2 Mg at 2.13 Å and 2 Sn at 2.14 Å, where N had 2 Sn at 2.07 Å and 2 Mg at 2.10 Å.", "In HSE06 some of the charge is in a band at a charge of 0, so that state is left out.", "These further numbers aren't settled. A state at a charge of 0 isn't counted, since some of the charge is in a band. If it is counted, then by HSE06's own states, at +1 and 0, (+1/0) lies 0.52 eV inside the conduction band. The energy of so spread an electron depends on the cell. At its one k-point, the perfect crystal's lowest empty level lies 0.99 eV above the conduction-band bottom, and the electron gains up to 0.15 eV by exchange with itself."]}, "run_times": {"this_property": ["Our DFT code, r²SCAN single point (16 atoms, 48 k-points): 25 s on 4 vCPUs (AMD EPYC 7R43).", "Our DFT code, HSE06 single point (16 atoms, 54 k-points): 64 s on 16 vCPUs (Intel Xeon).", "Our DFT code, r²SCAN single point with band energies (16 atoms, 108 k-points, bands at 4 k-points): 27 s on 4 vCPUs (Intel Xeon Platinum 8488C).", "Our DFT code, r²SCAN DFPT Γ-point phonons, permittivity and Born charges with their ground state (16 atoms, 72 k-points, 294-point k-mesh for the density and further k-points of its own for the field's response): 64 s on 16 vCPUs (AMD EPYC).", "pydefect, finite-size charge corrections, 10 runs: 2 s each on 4 vCPUs, summing to 20 s.", "Its runs, timed or not, include those on the perfect crystal, and the semilocal search for the defect's structures."]}}